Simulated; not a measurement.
{"formula": "Y2Pd3ZnSn4", "space_group": "P-4m2", "property": "optical response and colour of a metal", "method": {"name": "r²SCAN", "program": "dft", "known_error": "In our tests on 21 metals, its reflectance near 633 nm missed the measured one by 4 percentage points in the median, but by 19 to 28 in copper, TiN and AuAl₂, and in an earlier test by 38 in VN."}, "notes": ["The spectrum is that of independent particles, without local fields or spin–orbit coupling. The free electrons' damping isn't calculated, but taken as 0.1 eV. The transitions between bands are smeared by 0.1 eV, and their lifetimes, which would smooth peaks and dips, are left out.", "A reflectance is a flat surface's at normal incidence, and the colour is that of its mirror reflection in daylight. They and ε are means over polarisations. The film is free-standing and has that mean ε, and the sunlight is AM1.5G. The sphere is far smaller than the wavelength, and a value for a range is a mean over photon energy.", "The lowest plasmon is taken as the first energy at which ε₁ rises through zero with an ε₂ under 2, or under 5 if that zero is sharp. The strongest peak of energy loss can lie far higher. Over 8 eV ε₁ often grazes zero, so the plasmon can be many eV wide, and another zero could have counted. Its energy hasn't been tested against measurement."], "values": {"unscreened_plasma_energy_of_free_electrons_eV": 4.37, "least_unscreened_plasma_energy_over_polarisations_eV": 3.55, "polarisation_of_plasmon_and_onset": "across c", "lowest_plasmon_eV": 13.68, "interband_onset_eV": null, "reflectance_percent": {"450 nm": 48, "550 nm": 51, "633 nm": 52, "650 nm": 52}, "permittivity_at_633_nm": {"ε1": 0.31, "ε2": 19}, "interband_ε2": {"0.5 eV": 51, "0.75 eV": 39, "1 eV": 23, "1.25 eV": 19, "1.5 eV": 15, "2 eV": 18, "3 eV": 13, "5 eV": 7.1}, "colour_CIELAB": {"L*": 76, "a*": 1, "b*": 3, "C*": 3}, "sunlight_absorbed_by_an_opaque_piece_percent": 44, "daylight_through_a_10_nm_film_percent": 28, "width_of_hyperbolic_range_eV": 0.0, "absorption_of_a_small_sphere_in_water_um2_per_um3": {"400 to 700 nm": 17, "700 to 1350 nm": 7.4}, "mean_interband_ε2_from_800_to_2500_nm": 27}, "structure": {"cell": {"a": 4.298, "c": 11.625}, "sites": [["Y", "2g", 0, 0.5, 0.2408], ["Pd", "1a", 0, 0, 0], ["Pd", "2g", 0, 0.5, 0.6407], ["Zn", "1b", 0.5, 0.5, 0], ["Sn", "1c", 0.5, 0.5, 0.5], ["Sn", "1d", 0, 0, 0.5], ["Sn", "2g", 0, 0.5, 0.8621]], "relaxed_in": "r²SCAN", "starting_structure": "a guess, made by putting other elements into a known structure and scaling its cell"}, "ground_state": {"method": "r²SCAN", "program": "dft", "energy_above_hull_meV_per_atom": 55, "magnetic_order": "none"}, "notes_on_the_results": {"notes": ["The free electrons' plasma energy is 4.37 eV (4.7 across c and 3.5 along c). The plasmon is given for light polarised across c, where the crystal conducts best. That polarisation's ε₁ first rises through zero at 1.55 eV, but with an ε₂ of 17 that is too damped to count as a plasmon. The lowest zero that is sharp, or has little loss, is the plasmon at 13.68 eV.", "For light polarised across c, the ε₂ of the transitions between bands is already over 1 at 0.3 eV, the lowest energy that is looked at, so no onset is given. A clear window, in which it stays under 1 just above the plasmon, is looked for only where the plasmon lies under 5 eV.", "At 633 nm, by axis, ε is −1.8 + 20i across c and 4.6 + 16i along c. Depending on the polarisation, it reflects 56% across c and 46% along c, a contrast of 10 points.", "The absorption of a small sphere of it in water has no strong, clear peak between 0.5 and 5 eV, but rises to 68 μm² per μm³ by 5 eV. The sphere's plasmon needs ε₁ near −3.5 and a small ε₂.", "From 1.87 eV to 3.26 eV, ε₁ is negative for one polarisation and positive for another. But to count as hyperbolic it has to be larger in size than ε₂ in both, and no such range is 0.05 eV wide. Within that stretch it comes nearest at 2.20 eV, where ε is −2.4 + 16i across c and 2.9 + 16i along c."]}, "run_times": {"this_property": ["r²SCAN single point with independent-particle optics (10 atoms, 294 k-points, 147-point k-mesh for the optics, 161 bands, k·p interpolation between the k-points): 2.2 min on 4 vCPUs (Intel Xeon)."]}}